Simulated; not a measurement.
{"series": "A molecule breaks one of a surface atom's bonds (the etchant: HF; the proton's relay: none; the atom's end groups: (CF₃); the atom's bonds to the solid: 3; the kind of bond: one to the solid)", "what_changes": "the surface and its site", "about": "These values are gathered from the members' own records, and the series may have further members that aren't given here. A pair of members is compared in the methods that have both. The methods disagree on it if two put it in opposite orders, each by more than any stated margin, and it's otherwise too close to tell if one is within that margin. Signs are counted likewise. A percentage is null where the mean size is within the margin. Agreement between methods doesn't show that they're right.", "quantities": [{"quantity": "the barrier from the lowest earlier minimum on the surface to the saddle, in eV", "methods_and_checks": ["Plane-wave PAW DFT on slabs in VASP 6.6.1, with no zero-point terms. A learned potential proposed the structures, r²SCAN+rVV10 converged them, and any other method is a single point on those. Where 17 saddles from the same search were set against experiments, mostly for small molecules on silicon and metals, r²SCAN+rVV10's energy from the gas was off by 0.38 eV on average (70% of their mean size), and too low in 16. Against seven measured activation energies of eliminations from silanes, halodisilanes and germanes in the gas, r²SCAN+rVV10 with zero-point terms was off by 0.18 eV on average (8%), and missed our mark on the changes between like reactions (0.28 eV off, or about 100% of their mean size). On those molecules ωB97M-V (7%) and CCSD(T) (5%) met our marks. The highest step of one atom's removal didn't predict the measured activation energies of eight whole etches of Si and SiO₂, and missed our mark. Three of those, all by halogens or their atoms, had a stage for which no path to a stable product was found, and the other five were off by 0.8 eV on average (about 80%). These checks, and any counts of repeated searches, are from calculations in our DFT code, another code. The quickest 26 of 28 steps that were searched afresh in both codes had the same sort of outcome, though in one a search found only a part of the path. Their r²SCAN+rVV10 barriers and other energies differed by a mean 0.018 eV (under 2%), and by at most 0.05 eV but for two reaction energies (0.13 and 0.28 eV), whose searches probably found different products. The other 2 weren't compared. RPBE has no dispersion term, so can put a state that dispersion binds, as it does a large adsorbed molecule, far too high. The methods' agreement is therefore also counted without it. A value “on a cluster” is a hybrid's on the slab, corrected to the named method on a cluster that is cut from it, and so isn't independent of that hybrid's."], "members": [{"member": "α-cristobalite SiO₂(101) with 4.9 single silanols per nm²; site 1; (*O)₃Si(CF₃); bond to *O (a back bond)", "note": "It counts from an adsorbed form off the path, in which the gas lies 5.4 Å from the nearest of the surface's reacting atoms, and 0.14 eV of it in r²SCAN+rVV10 is only the rise from there to the path's start.", "r²SCAN+rVV10": 1.55, "HSE06-D3(BJ)": 1.7, "rev-vdW-DF2": 1.51, "RPBE": 1.68}, {"member": "β-Si₃N₄(0001) with 6.0 NH₂ and 6.0 NH per nm²; site 1; (*N)₂(*NH)Si(CF₃); bond to *NH (a back bond)", "note": "Its own record lists a doubt. Its path passes a lower adduct in which the bond stays as a dative one (intermediate 1, 1.03 eV below the product in r²SCAN+rVV10), and like steps that are written as additions stop at that adduct.", "r²SCAN+rVV10": 2.05, "HSE06-D3(BJ)": 2.14, "rev-vdW-DF2": 2.02, "RPBE": 2.17, "ωB97M-V on a cluster": 2.11}], "agreement": {"margin": 0.03, "all methods but RPBE and ωB97M-V on a cluster": {"on_each_member's_sign": {"agree": 2, "disagree": 0}, "on_each_pair's_order": {"agree": 1, "disagree": 0}}, "all methods": {"on_each_member's_sign": {"agree": 2, "disagree": 0}, "on_each_pair's_order": {"agree": 1, "disagree": 0}}, "HSE06-D3(BJ) against r²SCAN+rVV10": {"on_each_member's_sign": {"agree": 2, "disagree": 0}, "on_each_pair's_order": {"agree": 1, "disagree": 0}, "mean_difference": 0.12, "mean_absolute_difference_as_percent_of_the_mean_size": 6.7, "mean_absolute_difference_in_changes_between_members_as_percent_of_their_mean_size": 12.0}, "rev-vdW-DF2 against r²SCAN+rVV10": {"on_each_member's_sign": {"agree": 2, "disagree": 0}, "on_each_pair's_order": {"agree": 1, "disagree": 0}, "mean_difference": -0.035, "mean_absolute_difference_as_percent_of_the_mean_size": 1.9, "mean_absolute_difference_in_changes_between_members_as_percent_of_their_mean_size": 2.0}, "RPBE against r²SCAN+rVV10": {"on_each_member's_sign": {"agree": 2, "disagree": 0}, "on_each_pair's_order": {"agree": 1, "disagree": 0}, "mean_difference": 0.125, "mean_absolute_difference_as_percent_of_the_mean_size": 6.9, "mean_absolute_difference_in_changes_between_members_as_percent_of_their_mean_size": 2.0}}}, {"quantity": "the largest rise on the whole way from the reactants to the products, any desorption included, in eV", "methods_and_checks": ["Plane-wave PAW DFT on slabs in VASP 6.6.1, with no zero-point terms. A learned potential proposed the structures, r²SCAN+rVV10 converged them, and any other method is a single point on those. Where 17 saddles from the same search were set against experiments, mostly for small molecules on silicon and metals, r²SCAN+rVV10's energy from the gas was off by 0.38 eV on average (70% of their mean size), and too low in 16. Against seven measured activation energies of eliminations from silanes, halodisilanes and germanes in the gas, r²SCAN+rVV10 with zero-point terms was off by 0.18 eV on average (8%), and missed our mark on the changes between like reactions (0.28 eV off, or about 100% of their mean size). On those molecules ωB97M-V (7%) and CCSD(T) (5%) met our marks. The highest step of one atom's removal didn't predict the measured activation energies of eight whole etches of Si and SiO₂, and missed our mark. Three of those, all by halogens or their atoms, had a stage for which no path to a stable product was found, and the other five were off by 0.8 eV on average (about 80%). These checks, and any counts of repeated searches, are from calculations in our DFT code, another code. The quickest 26 of 28 steps that were searched afresh in both codes had the same sort of outcome, though in one a search found only a part of the path. Their r²SCAN+rVV10 barriers and other energies differed by a mean 0.018 eV (under 2%), and by at most 0.05 eV but for two reaction energies (0.13 and 0.28 eV), whose searches probably found different products. The other 2 weren't compared. RPBE has no dispersion term, so can put a state that dispersion binds, as it does a large adsorbed molecule, far too high. The methods' agreement is therefore also counted without it. A value “on a cluster” is a hybrid's on the slab, corrected to the named method on a cluster that is cut from it, and so isn't independent of that hybrid's."], "members": [{"member": "α-cristobalite SiO₂(101) with 4.9 single silanols per nm²; site 1; (*O)₃Si(CF₃); bond to *O (a back bond)", "note": "It counts from an adsorbed form off the path, in which the gas lies 5.4 Å from the nearest of the surface's reacting atoms, and 0.14 eV of it in r²SCAN+rVV10 is only the rise from there to the path's start.", "r²SCAN+rVV10": 1.55, "HSE06-D3(BJ)": 1.7, "rev-vdW-DF2": 1.51, "RPBE": 1.68}, {"member": "β-Si₃N₄(0001) with 6.0 NH₂ and 6.0 NH per nm²; site 1; (*N)₂(*NH)Si(CF₃); bond to *NH (a back bond)", "note": "Its own record lists a doubt. Its path passes a lower adduct in which the bond stays as a dative one (intermediate 1, 1.03 eV below the product in r²SCAN+rVV10), and like steps that are written as additions stop at that adduct.", "r²SCAN+rVV10": 2.05, "HSE06-D3(BJ)": 2.14, "rev-vdW-DF2": 2.02, "RPBE": 2.17, "ωB97M-V on a cluster": 2.11}], "agreement": {"margin": 0.03, "all methods but RPBE and ωB97M-V on a cluster": {"on_each_member's_sign": {"agree": 2, "disagree": 0}, "on_each_pair's_order": {"agree": 1, "disagree": 0}}, "all methods": {"on_each_member's_sign": {"agree": 2, "disagree": 0}, "on_each_pair's_order": {"agree": 1, "disagree": 0}}, "HSE06-D3(BJ) against r²SCAN+rVV10": {"on_each_member's_sign": {"agree": 2, "disagree": 0}, "on_each_pair's_order": {"agree": 1, "disagree": 0}, "mean_difference": 0.12, "mean_absolute_difference_as_percent_of_the_mean_size": 6.7, "mean_absolute_difference_in_changes_between_members_as_percent_of_their_mean_size": 12.0}, "rev-vdW-DF2 against r²SCAN+rVV10": {"on_each_member's_sign": {"agree": 2, "disagree": 0}, "on_each_pair's_order": {"agree": 1, "disagree": 0}, "mean_difference": -0.035, "mean_absolute_difference_as_percent_of_the_mean_size": 1.9, "mean_absolute_difference_in_changes_between_members_as_percent_of_their_mean_size": 2.0}, "RPBE against r²SCAN+rVV10": {"on_each_member's_sign": {"agree": 2, "disagree": 0}, "on_each_pair's_order": {"agree": 1, "disagree": 0}, "mean_difference": 0.125, "mean_absolute_difference_as_percent_of_the_mean_size": 6.9, "mean_absolute_difference_in_changes_between_members_as_percent_of_their_mean_size": 2.0}}}, {"quantity": "the saddle's energy from the gas, in eV", "methods_and_checks": ["Plane-wave PAW DFT on slabs in VASP 6.6.1, with no zero-point terms. A learned potential proposed the structures, r²SCAN+rVV10 converged them, and any other method is a single point on those. Where 17 saddles from the same search were set against experiments, mostly for small molecules on silicon and metals, r²SCAN+rVV10's energy from the gas was off by 0.38 eV on average (70% of their mean size), and too low in 16. Against seven measured activation energies of eliminations from silanes, halodisilanes and germanes in the gas, r²SCAN+rVV10 with zero-point terms was off by 0.18 eV on average (8%), and missed our mark on the changes between like reactions (0.28 eV off, or about 100% of their mean size). On those molecules ωB97M-V (7%) and CCSD(T) (5%) met our marks. The highest step of one atom's removal didn't predict the measured activation energies of eight whole etches of Si and SiO₂, and missed our mark. Three of those, all by halogens or their atoms, had a stage for which no path to a stable product was found, and the other five were off by 0.8 eV on average (about 80%). These checks, and any counts of repeated searches, are from calculations in our DFT code, another code. The quickest 26 of 28 steps that were searched afresh in both codes had the same sort of outcome, though in one a search found only a part of the path. Their r²SCAN+rVV10 barriers and other energies differed by a mean 0.018 eV (under 2%), and by at most 0.05 eV but for two reaction energies (0.13 and 0.28 eV), whose searches probably found different products. The other 2 weren't compared. RPBE has no dispersion term, so can put a state that dispersion binds, as it does a large adsorbed molecule, far too high. The methods' agreement is therefore also counted without it. A value “on a cluster” is a hybrid's on the slab, corrected to the named method on a cluster that is cut from it, and so isn't independent of that hybrid's."], "members": [{"member": "α-cristobalite SiO₂(101) with 4.9 single silanols per nm²; site 1; (*O)₃Si(CF₃); bond to *O (a back bond)", "r²SCAN+rVV10": 0.87, "CCSD(T) on a cluster": 1.18, "HSE06-D3(BJ)": 1.04, "rev-vdW-DF2": 0.9, "RPBE": 1.27, "ωB97M-V on a cluster": 1.04}, {"member": "β-Si₃N₄(0001) with 6.0 NH₂ and 6.0 NH per nm²; site 1; (*N)₂(*NH)Si(CF₃); bond to *NH (a back bond)", "note": "Its own record lists a doubt. Its path passes a lower adduct in which the bond stays as a dative one (intermediate 1, 1.03 eV below the product in r²SCAN+rVV10), and like steps that are written as additions stop at that adduct.", "r²SCAN+rVV10": 1.24, "HSE06-D3(BJ)": 1.4, "rev-vdW-DF2": 1.27, "RPBE": 1.73, "ωB97M-V on a cluster": 1.35}], "agreement": {"margin": 0.03, "all methods but CCSD(T) on a cluster and RPBE and ωB97M-V on a cluster": {"on_each_member's_sign": {"agree": 2, "disagree": 0}, "on_each_pair's_order": {"agree": 1, "disagree": 0}}, "all methods": {"on_each_member's_sign": {"agree": 2, "disagree": 0}, "on_each_pair's_order": {"agree": 1, "disagree": 0}}, "HSE06-D3(BJ) against r²SCAN+rVV10": {"on_each_member's_sign": {"agree": 2, "disagree": 0}, "on_each_pair's_order": {"agree": 1, "disagree": 0}, "mean_difference": 0.165, "mean_absolute_difference_as_percent_of_the_mean_size": 15.6, "mean_absolute_difference_in_changes_between_members_as_percent_of_their_mean_size": 2.7}, "rev-vdW-DF2 against r²SCAN+rVV10": {"on_each_member's_sign": {"agree": 2, "disagree": 0}, "on_each_pair's_order": {"agree": 1, "disagree": 0}, "mean_difference": 0.03, "mean_absolute_difference_as_percent_of_the_mean_size": 2.8, "mean_absolute_difference_in_changes_between_members_as_percent_of_their_mean_size": 0.0}, "RPBE against r²SCAN+rVV10": {"on_each_member's_sign": {"agree": 2, "disagree": 0}, "on_each_pair's_order": {"agree": 1, "disagree": 0}, "mean_difference": 0.445, "mean_absolute_difference_as_percent_of_the_mean_size": 42.2, "mean_absolute_difference_in_changes_between_members_as_percent_of_their_mean_size": 24.3}, "ωB97M-V on a cluster against r²SCAN+rVV10": {"on_each_member's_sign": {"agree": 2, "disagree": 0}, "on_each_pair's_order": {"agree": 1, "disagree": 0}, "mean_difference": 0.14, "mean_absolute_difference_as_percent_of_the_mean_size": 13.3, "mean_absolute_difference_in_changes_between_members_as_percent_of_their_mean_size": 16.2}}}, {"quantity": "the adsorption energy, in eV", "methods_and_checks": ["Plane-wave PAW DFT on slabs in VASP 6.6.1, with no zero-point terms. A learned potential proposed the structures, r²SCAN+rVV10 converged them, and any other method is a single point on those. Where 17 saddles from the same search were set against experiments, mostly for small molecules on silicon and metals, r²SCAN+rVV10's energy from the gas was off by 0.38 eV on average (70% of their mean size), and too low in 16. Against seven measured activation energies of eliminations from silanes, halodisilanes and germanes in the gas, r²SCAN+rVV10 with zero-point terms was off by 0.18 eV on average (8%), and missed our mark on the changes between like reactions (0.28 eV off, or about 100% of their mean size). On those molecules ωB97M-V (7%) and CCSD(T) (5%) met our marks. The highest step of one atom's removal didn't predict the measured activation energies of eight whole etches of Si and SiO₂, and missed our mark. Three of those, all by halogens or their atoms, had a stage for which no path to a stable product was found, and the other five were off by 0.8 eV on average (about 80%). These checks, and any counts of repeated searches, are from calculations in our DFT code, another code. The quickest 26 of 28 steps that were searched afresh in both codes had the same sort of outcome, though in one a search found only a part of the path. Their r²SCAN+rVV10 barriers and other energies differed by a mean 0.018 eV (under 2%), and by at most 0.05 eV but for two reaction energies (0.13 and 0.28 eV), whose searches probably found different products. The other 2 weren't compared. RPBE has no dispersion term, so can put a state that dispersion binds, as it does a large adsorbed molecule, far too high. The methods' agreement is therefore also counted without it. A value “on a cluster” is a hybrid's on the slab, corrected to the named method on a cluster that is cut from it, and so isn't independent of that hybrid's."], "members": [{"member": "α-cristobalite SiO₂(101) with 4.9 single silanols per nm²; site 1; (*O)₃Si(CF₃); bond to *O (a back bond)", "r²SCAN+rVV10": -0.68, "HSE06-D3(BJ)": -0.65, "rev-vdW-DF2": -0.61, "RPBE": -0.41}, {"member": "β-Si₃N₄(0001) with 6.0 NH₂ and 6.0 NH per nm²; site 1; (*N)₂(*NH)Si(CF₃); bond to *NH (a back bond)", "note": "Its own record lists a doubt. Its path passes a lower adduct in which the bond stays as a dative one (intermediate 1, 1.03 eV below the product in r²SCAN+rVV10), and like steps that are written as additions stop at that adduct.", "r²SCAN+rVV10": -0.81, "HSE06-D3(BJ)": -0.74, "rev-vdW-DF2": -0.76, "RPBE": -0.44, "ωB97M-V on a cluster": -0.76}], "agreement": {"margin": 0.03, "all methods but RPBE and ωB97M-V on a cluster": {"on_each_member's_sign": {"agree": 2, "disagree": 0}, "on_each_pair's_order": {"agree": 1, "disagree": 0}}, "all methods": {"on_each_member's_sign": {"agree": 2, "disagree": 0}, "on_each_pair's_order": {"agree": 0, "disagree": 0, "too_close_to_tell": 1}}, "HSE06-D3(BJ) against r²SCAN+rVV10": {"on_each_member's_sign": {"agree": 2, "disagree": 0}, "on_each_pair's_order": {"agree": 1, "disagree": 0}, "mean_difference": 0.05, "mean_absolute_difference_as_percent_of_the_mean_size": 6.7, "mean_absolute_difference_in_changes_between_members_as_percent_of_their_mean_size": 30.8}, "rev-vdW-DF2 against r²SCAN+rVV10": {"on_each_member's_sign": {"agree": 2, "disagree": 0}, "on_each_pair's_order": {"agree": 1, "disagree": 0}, "mean_difference": 0.06, "mean_absolute_difference_as_percent_of_the_mean_size": 8.1, "mean_absolute_difference_in_changes_between_members_as_percent_of_their_mean_size": 15.4}, "RPBE against r²SCAN+rVV10": {"on_each_member's_sign": {"agree": 2, "disagree": 0}, "on_each_pair's_order": {"agree": 0, "disagree": 0, "too_close_to_tell": 1}, "mean_difference": 0.32, "mean_absolute_difference_as_percent_of_the_mean_size": 43.0, "mean_absolute_difference_in_changes_between_members_as_percent_of_their_mean_size": 76.9}}}, {"quantity": "the reaction energy, in eV", "methods_and_checks": ["Plane-wave PAW DFT on slabs in VASP 6.6.1, with no zero-point terms. A learned potential proposed the structures, r²SCAN+rVV10 converged them, and any other method is a single point on those. Where 17 saddles from the same search were set against experiments, mostly for small molecules on silicon and metals, r²SCAN+rVV10's energy from the gas was off by 0.38 eV on average (70% of their mean size), and too low in 16. Against seven measured activation energies of eliminations from silanes, halodisilanes and germanes in the gas, r²SCAN+rVV10 with zero-point terms was off by 0.18 eV on average (8%), and missed our mark on the changes between like reactions (0.28 eV off, or about 100% of their mean size). On those molecules ωB97M-V (7%) and CCSD(T) (5%) met our marks. The highest step of one atom's removal didn't predict the measured activation energies of eight whole etches of Si and SiO₂, and missed our mark. Three of those, all by halogens or their atoms, had a stage for which no path to a stable product was found, and the other five were off by 0.8 eV on average (about 80%). These checks, and any counts of repeated searches, are from calculations in our DFT code, another code. The quickest 26 of 28 steps that were searched afresh in both codes had the same sort of outcome, though in one a search found only a part of the path. Their r²SCAN+rVV10 barriers and other energies differed by a mean 0.018 eV (under 2%), and by at most 0.05 eV but for two reaction energies (0.13 and 0.28 eV), whose searches probably found different products. The other 2 weren't compared. RPBE has no dispersion term, so can put a state that dispersion binds, as it does a large adsorbed molecule, far too high. The methods' agreement is therefore also counted without it. A value “on a cluster” is a hybrid's on the slab, corrected to the named method on a cluster that is cut from it, and so isn't independent of that hybrid's."], "members": [{"member": "α-cristobalite SiO₂(101) with 4.9 single silanols per nm²; site 1; (*O)₃Si(CF₃); bond to *O (a back bond)", "note": "It's to the lowest product found. The path's own is -0.41 eV in r²SCAN+rVV10.", "r²SCAN+rVV10": -0.48, "HSE06-D3(BJ)": -0.32, "rev-vdW-DF2": -0.39, "RPBE": -0.11}, {"member": "β-Si₃N₄(0001) with 6.0 NH₂ and 6.0 NH per nm²; site 1; (*N)₂(*NH)Si(CF₃); bond to *NH (a back bond)", "note": "Its own record lists a doubt. Its path passes a lower adduct in which the bond stays as a dative one (intermediate 1, 1.03 eV below the product in r²SCAN+rVV10), and like steps that are written as additions stop at that adduct.", "r²SCAN+rVV10": 1.2, "HSE06-D3(BJ)": 1.34, "rev-vdW-DF2": 1.24, "RPBE": 1.67, "ωB97M-V on a cluster": 1.32}], "agreement": {"margin": 0.03, "all methods but RPBE and ωB97M-V on a cluster": {"on_each_member's_sign": {"agree": 2, "disagree": 0}, "on_each_pair's_order": {"agree": 1, "disagree": 0}}, "all methods": {"on_each_member's_sign": {"agree": 2, "disagree": 0}, "on_each_pair's_order": {"agree": 1, "disagree": 0}}, "HSE06-D3(BJ) against r²SCAN+rVV10": {"on_each_member's_sign": {"agree": 2, "disagree": 0}, "on_each_pair's_order": {"agree": 1, "disagree": 0}, "mean_difference": 0.15, "mean_absolute_difference_as_percent_of_the_mean_size": 17.9, "mean_absolute_difference_in_changes_between_members_as_percent_of_their_mean_size": 1.2}, "rev-vdW-DF2 against r²SCAN+rVV10": {"on_each_member's_sign": {"agree": 2, "disagree": 0}, "on_each_pair's_order": {"agree": 1, "disagree": 0}, "mean_difference": 0.065, "mean_absolute_difference_as_percent_of_the_mean_size": 7.7, "mean_absolute_difference_in_changes_between_members_as_percent_of_their_mean_size": 3.0}, "RPBE against r²SCAN+rVV10": {"on_each_member's_sign": {"agree": 2, "disagree": 0}, "on_each_pair's_order": {"agree": 1, "disagree": 0}, "mean_difference": 0.42, "mean_absolute_difference_as_percent_of_the_mean_size": 50.0, "mean_absolute_difference_in_changes_between_members_as_percent_of_their_mean_size": 6.0}}}]}